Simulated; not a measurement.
{"formula": "BaSrF4", "space_group": "I4_1/amd", "property": "Bader charges", "method": {"name": "r²SCAN, with Bader's analysis of the density", "program": "our DFT code", "known_error": "In our tests on over 100 crystals, our DFT code's and VASP's mean charges of an element differed by 0.01 e in the median, and by about 0.3 e at most, in perchlorates, where our DFT code's match a calculation with all the electrons."}, "notes": ["A Bader charge is not an oxidation state: in a salt it's usually smaller, and in an alloy it also counts how the atoms share the space.", "Our own script averages the atoms' charges, and gives any maximum of the density on a bond between two like atoms of a non-metal or metalloid to those atoms.", "The remaining notes are on the crystal's structure and ground state.", "The gap of a halide in r²SCAN is typically 25 to 35% too narrow, by our tests."], "structure": {"origin_choice": 2, "cell": {"a": 6.012, "c": 11.922}, "sites": [["Ba", "4a", 0, 0.75, 0.125], ["Sr", "4b", 0, 0.25, 0.375], ["F", "16f", 0.2665, 0, 0]], "relaxed_in": "r²SCAN", "starting_structure": "a calculated one from the Alexandria database"}, "values": {"mean_charges_e": {"Ba": 1.71, "Sr": 1.73, "F": -0.86}, "mean_basin_volumes_Å3": {"Ba": 23.7, "Sr": 16.9, "F": 16.2}}, "ground_state": {"method": "r²SCAN", "program": "our DFT code", "energy_above_hull_meV_per_atom": 14, "magnetic_order": "none"}, "notes_on_the_results": {"notes": ["The basins leave out 2% of the cell, where the density is under 0.001 electrons per bohr³."]}, "run_times": {"this_property": ["Our DFT code, r²SCAN single point with Bader charges (12 atoms, 200 k-points): 7 s on 4 vCPUs (AMD EPYC)."]}}